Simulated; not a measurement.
{"formula": "Be2Si2As3P", "space_group": "C2", "property": "shifts of the vibrations at Γ with pressure", "method": {"name": "harmonic modes at Γ, from force constants by perturbation theory in r²SCAN, in cells with 2% less and more volume, with the shape and atoms relaxed", "program": "The DFT code, with our own scripts for the modes and their slopes", "known_error": "In our tests on 14 insulators without moments, half of 62 measured slopes, all under 10 cm⁻¹ per GPa, were met within 0.4, and nine in ten within 1.1."}, "notes": ["A Grüneisen parameter is −d ln ν/d ln V, and a slope is that times the frequency over the bulk modulus, both at zero pressure and 0 K.", "In our tests, two codes' Grüneisen parameters differed by up to 0.15 for lines above 170 cm⁻¹, and mostly by up to 0.4 for those from 90 to 150, and none under 90 was compared. For a line near 90 cm⁻¹ that pressure softens fast, they were −5.9 and −4.4.", "Polar modes are taken at their transverse frequencies.", "The cell's angles change too, so the axes' changes needn't add up to the volume's.", "The remaining notes are on the crystal's structure and ground state.", "The gap in r²SCAN is typically 20 to 30% too narrow, by our tests."], "structure": {"cell": {"a": 11.766, "b": 5.283, "c": 5.275, "beta": 116.52}, "sites": [["Be", "4c", 0.1219, 0, 0.8638], ["Si", "4c", 0.1232, 0.5138, 0.379], ["As", "2a", 0, 0.2419, 0], ["As", "4c", 0.25, 0.2577, 0.7682], ["P", "2b", 0, 0.7697, 0.5]], "relaxed_in": "r²SCAN", "starting_structure": "a calculated one from the Open Quantum Materials Database"}, "values": {"highest_mode_slope_cm-1_per_GPa": 9.1, "highest_mode_gruneisen_parameter": 1.41, "least_gruneisen_parameter_of_modes_from_50_cm-1": -0.5, "modes": [{"frequency_cm-1": 138, "symmetry": "A", "allowed_in": "Raman and infrared", "gruneisen_parameter": -0.5, "slope_cm-1_per_GPa": -0.8, "kinetic_energy_and_motion": "As 77%"}, {"frequency_cm-1": 139, "symmetry": "B", "allowed_in": "Raman and infrared", "gruneisen_parameter": -0.5, "slope_cm-1_per_GPa": -0.8, "kinetic_energy_and_motion": "As 77%"}, {"frequency_cm-1": 165, "symmetry": "A", "allowed_in": "Raman and infrared", "gruneisen_parameter": 0.2, "slope_cm-1_per_GPa": 0.3, "kinetic_energy_and_motion": "As 90%"}, {"frequency_cm-1": 183, "symmetry": "B", "allowed_in": "Raman and infrared", "gruneisen_parameter": 0.25, "slope_cm-1_per_GPa": 0.5, "kinetic_energy_and_motion": "As 78%"}, {"frequency_cm-1": 186, "symmetry": "A", "allowed_in": "Raman and infrared", "gruneisen_parameter": 0.26, "slope_cm-1_per_GPa": 0.6, "kinetic_energy_and_motion": "As 80%"}, {"frequency_cm-1": 187, "symmetry": "B", "allowed_in": "Raman and infrared", "gruneisen_parameter": 0.29, "slope_cm-1_per_GPa": 0.6, "kinetic_energy_and_motion": "As 75%"}, {"frequency_cm-1": 254, "symmetry": "A", "allowed_in": "Raman and infrared", "gruneisen_parameter": 0.81, "slope_cm-1_per_GPa": 2.3, "kinetic_energy_and_motion": "P 43%, As 39%"}, {"frequency_cm-1": 254, "symmetry": "B", "allowed_in": "Raman and infrared", "gruneisen_parameter": 0.8, "slope_cm-1_per_GPa": 2.3, "kinetic_energy_and_motion": "P 48%, As 37%"}, {"frequency_cm-1": 285, "symmetry": "B", "allowed_in": "Raman and infrared", "gruneisen_parameter": 0.86, "slope_cm-1_per_GPa": 2.8, "kinetic_energy_and_motion": "P 45%, As 42%"}, {"frequency_cm-1": 388, "symmetry": "B", "allowed_in": "Raman and infrared", "gruneisen_parameter": 1.21, "slope_cm-1_per_GPa": 5.3, "kinetic_energy_and_motion": "Si 75%, As 23%"}, {"frequency_cm-1": 395, "symmetry": "A", "allowed_in": "Raman and infrared", "gruneisen_parameter": 1.25, "slope_cm-1_per_GPa": 5.6, "kinetic_energy_and_motion": "Si 80%, As 17%"}, {"frequency_cm-1": 408, "symmetry": "A", "allowed_in": "Raman and infrared", "gruneisen_parameter": 1.18, "slope_cm-1_per_GPa": 5.5, "kinetic_energy_and_motion": "Si 79%, As 18%"}, {"frequency_cm-1": 409, "symmetry": "B", "allowed_in": "Raman and infrared", "gruneisen_parameter": 1.02, "slope_cm-1_per_GPa": 4.8, "kinetic_energy_and_motion": "Si 82%"}, {"frequency_cm-1": 443, "symmetry": "A", "allowed_in": "Raman and infrared", "gruneisen_parameter": 1.13, "slope_cm-1_per_GPa": 5.7, "kinetic_energy_and_motion": "Si 62%, P 22%"}, {"frequency_cm-1": 456, "symmetry": "B", "allowed_in": "Raman and infrared", "gruneisen_parameter": 1.36, "slope_cm-1_per_GPa": 7.1, "kinetic_energy_and_motion": "Si 48%, P 39%"}, {"frequency_cm-1": 498, "symmetry": "B", "allowed_in": "Raman and infrared", "gruneisen_parameter": 1.63, "slope_cm-1_per_GPa": 9.3, "kinetic_energy_and_motion": "Be 94%; stretches Be–As"}, {"frequency_cm-1": 501, "symmetry": "A", "allowed_in": "Raman and infrared", "gruneisen_parameter": 1.71, "slope_cm-1_per_GPa": 9.8, "kinetic_energy_and_motion": "Be 87%; stretches Be–As"}, {"frequency_cm-1": 527, "symmetry": "B", "allowed_in": "Raman and infrared", "gruneisen_parameter": 1.38, "slope_cm-1_per_GPa": 8.3, "kinetic_energy_and_motion": "Be 81%; stretches Be–As"}, {"frequency_cm-1": 531, "symmetry": "A", "allowed_in": "Raman and infrared", "gruneisen_parameter": 1.43, "slope_cm-1_per_GPa": 8.7, "kinetic_energy_and_motion": "Be 85%; stretches Be–As"}, {"frequency_cm-1": 560, "symmetry": "B", "allowed_in": "Raman and infrared", "gruneisen_parameter": 1.65, "slope_cm-1_per_GPa": 10.5, "kinetic_energy_and_motion": "Be 79%, P 16%; stretches Be–P"}, {"frequency_cm-1": 568, "symmetry": "A", "allowed_in": "Raman and infrared", "gruneisen_parameter": 1.41, "slope_cm-1_per_GPa": 9.1, "kinetic_energy_and_motion": "Be 88%; stretches Be–As and Be–P"}], "bulk_modulus_GPa": 88, "percent_change_of_axes_for_1_percent_of_volume": {"a": 0.33, "b": 0.33, "c": 0.34}}, "ground_state": {"method": "r²SCAN", "program": "dft", "energy_above_hull_meV_per_atom": 4, "magnetic_order": "none"}, "notes_on_the_results": {"notes": ["A separate calculation of its harmonic spectrum, by frozen waves, found no imaginary mode at its own wavevectors."]}, "run_times": {"this_property": ["r²SCAN relaxation in a fixed cell, 7 runs (8 atoms, 245 k-points): from 9 s (1 step) to 18 s (4 steps) on 16 vCPUs (AMD EPYC), summing to 93 s.", "r²SCAN DFPT Γ-point phonons with their ground state, 3 runs (8 atoms, 147 k-points): 13 to 25 s each on 16 vCPUs (AMD EPYC), summing to 56 s.", "Together these used 40 vCPU-minutes."]}}